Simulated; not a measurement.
{"formula": "TiF3", "space_group": "R-3c", "property": "relaxed structure and ground state", "method": {"name": "rev-vdW-DF2", "program": "VASP 6.6.1", "in_general": "The crystal is relaxed with density functional theory in VASP, a plane-wave PAW code, using rev-vdW-DF2, a nonlocal van der Waals functional, with spin. DFT starts from a learned potential's guess (PET-MAD or PET-OMat) where that lies near the starting structure, and from the starting structure too where the guess goes far. A few collinear magnetic orders are tried wherever a moment survives, and the relaxation keeps the starting symmetry unless such an order lowers it. All this is at 0 K, for perfectly ordered crystals, without zero-point energy, spin–orbit coupling or a Hubbard U. VASP gives the energies, forces and stresses, and our own optimiser moves the atoms and the cell, with the stress corrected for the finite cutoff.", "caveats": ["The ground state's runs didn't search the filling of the open d or f shell, so a state of lower energy, perhaps with a gap, may have been missed."]}, "values": {"volume_Å3_per_atom": 15.12, "density_g_per_cm3": 2.88, "formation_energy_eV_per_atom": -3.435, "band_gap_eV": 0.0, "magnetic_order": "ferromagnetic", "net_spin_moment_μB_per_formula_unit": 1.0, "largest_atomic_spin_moment_μB": 0.72}, "structure": {"cell": {"a": 5.551, "c": 13.598}, "sites": [["Ti", "6b", 0, 0, 0], ["F", "18e", 0.4944, 0, 0.25]], "relaxed_in": "rev-vdW-DF2", "starting_structure": "a measured one from the Crystallography Open Database", "before_relaxation": {"space_group": "R-3c", "cell": {"a": 5.434, "c": 13.642}, "sites": [["Ti", "6b", 0, 0, 0], ["F", "18e", 0.4397, 0, 0.25]]}}, "measured": ["Measured at an unlisted temperature: a = 5.434 Å and c = 13.642 Å (Hoppe and Becker, Zeitschrift für anorganische und allgemeine Chemie 568, 126, 1989; COD 1540115). The relaxed volume is 4.0% larger. In the measured cell, the relaxed fractional coordinates put every atom within 0.30 Å of its measured place."], "notes_on_the_results": {"notes": ["Relaxed TiF₃: space group R-3c, which is within 0.1 Å of space group Pm-3m, 8 atoms in the primitive cell, 15.12 Å³ per atom, 2.88 g/cm³", "Neighbours: Ti has 6 F at 1.96 Å [TiF₆ octahedron]. F has 2 Ti at 1.96 Å (178° apart). The shortest Ti–Ti distance is 3.93 Å.", "DFT ends in this structure both from the starting structure and from a learned potential's guess.", "Formation energy: −3.435 eV per atom, from ω-Ti (space group P6/mmm; rev-vdW-DF2 puts this form 11 meV per atom lower than hcp Ti) and F₂ molecules.", "Magnetism: ferromagnetic, with a net moment of 1.00 μB per formula unit (μ₀M = 0.193 T). The pairs that F bridges at over 140° are Ti–F–Ti at 3.93 Å (178°). The moments within atomic spheres, whose radii are about 0.4 of each atom's shortest bond and so grow with it, are Ti 0.72 μB.", "This is the lowest state found from ten collinear starts. On the structure relaxed from parallel spins, rougher runs with fewer k-points give the states these energies in meV per Ti, by the share of Ti–Ti pairs that are opposed: parallel, 0; 1/6 at 3.92 Å, +26; 1/3 at 3.92 Å, +33; half at 3.92 Å, +39. With each relaxed and with the full k-points, the best other state of short period lies 32 meV per Ti higher. An order that turns over less often, as with two layers up and two down, or unevenly, as with one spin in four, lies closer to parallel spins, at +19.3 meV per Ti with the full k-points, but isn't counted as the best other state. The list leaves out further states, from +65 up.", "The Ti ions lie on a symmetry axis with their d level partly filled. Uniform strains that split it led to no clearly lower state, but no run started from a Jahn–Teller distortion that alternates from ion to ion. So rev-vdW-DF2 could have missed a gap that needs such a distortion, or an order of the orbitals or charges.", "Band gap (rev-vdW-DF2): none, so it is a metal. The density of states at the Fermi level, averaged over about 0.1 eV, is 0.55 per eV per atom. Its spin polarisation is 100%, in favour of the majority spin. It is a half-metal: the minority spin has a gap of 5.84 eV, with the Fermi level 5.46 eV above the gap's lower edge."]}, "run_times": {"this_calculation": ["VASP, rev-vdW-DF2 single point, 11 runs (8 atoms, light settings): from 26 s (50 k-points, spin-polarised) to 76 s (4×4×4 k-mesh, spin-polarised) on 16 vCPUs (AMD EPYC), summing to 9.8 min.", "VASP, rev-vdW-DF2 single point, 5 runs (spin-polarised, light settings): from 70 s (16 atoms, 64 k-points) to 5.9 min (32 atoms, 32 k-points) on 32 vCPUs (AMD EPYC), summing to 14 min.", "The learned potential PET-OMat, finite-difference Hessian to precondition DFT's relaxation, 10 runs: from 8 s (8 atoms) to 12 s (32 atoms) on 4 vCPUs, summing to 1.7 min.", "VASP, rev-vdW-DF2 relaxation, 7 runs (8 atoms): from 2.4 min (4×4×4 k-mesh, spin-polarised, 3 steps) to 19 min (8×8×8 k-mesh, spin-polarised, 10 steps) on 16 vCPUs, summing to 56 min.", "VASP, rev-vdW-DF2 relaxation, 4 runs (spin-polarised): from 6.9 min (16 atoms, 200 k-points, 3 steps) to 90 min (32 atoms, 50 k-points, 11 steps) on 32 vCPUs (AMD EPYC), summing to 3.0 h.", "VASP, rev-vdW-DF2 single point with band energies (8 atoms, 8×8×8 k-mesh, bands at 114 k-points, spin-polarised): 2.8 min on 16 vCPUs (Intel Xeon).", "Together these used 121 vCPU-hours."]}}